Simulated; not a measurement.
{"formula": "Rb2MnSiS4", "space_group": "Fddd", "property": "band gap and magnetic moments under pressure", "method": {"name": "r²SCAN+rVV10, from cells of slightly less and more volume with the shape and atoms relaxed, at 0 K", "program": "dft", "known_error": "In our tests of r²SCAN on nine mostly stiff crystals without moments, the gap's dE/d ln V was on average 1.0 eV from the measured one and its dE/dP 7 meV per GPa, though a soft crystal's error per GPa can be many times that, and those tests say nothing of a magnet's slopes."}, "notes": ["The remaining notes are on the crystal's structure and ground state.", "Without a U, the gap in r²SCAN+rVV10 of a compound with moments on an open d shell can be several times too narrow.", "r²SCAN+rVV10 can choose the wrong magnetic order, or give one to a crystal that really has none."], "caution": "Some of these results are doubtful; see the notes after them.", "values": {"gap_slope_with_pressure_meV_per_GPa": -63.8, "gap_slope_with_log_volume_eV": 1.19, "least_direct_gap_slope_with_log_volume_eV": null, "log_moment_slope_with_log_volume": 0.0, "hydrostatic_bulk_modulus_GPa": 18.7}, "structure": {"origin_choice": 2, "cell": {"a": 5.865, "b": 13.186, "c": 22.777}, "sites": [["Rb", "16g", 0.125, 0.125, 0.4447], ["Mn", "8a", 0.125, 0.125, 0.125], ["Si", "8b", 0.125, 0.125, 0.625], ["S", "32h", 0.0901, 0.2821, 0.9284]], "relaxed_in": "r²SCAN+rVV10", "starting_structure": "a calculated one, made by putting other elements into a structure from the Materials Project or the Crystallography Open Database and relaxing it with the learned potential PET-OMat"}, "ground_state": {"method": "r²SCAN+rVV10", "program": "dft", "energy_above_hull_meV_per_atom": 1, "band_gap_eV": 2.81, "magnetic_order": "antiferromagnetic"}, "notes_on_the_results": {"notes": ["With 2% less and more volume (steps of 0.02 in ln V), and the shape and atoms relaxed, in the same magnetic order, the pressure changes by +0.39 and −0.36 GPa, which is a bulk modulus of 18.7 GPa. Each 1% of volume changes a by 0.17%, b by 0.47% and c by 0.36%.", "The r²SCAN+rVV10 gap changes by −24 meV when squeezed and by +23 meV when stretched, so dE/d ln V is 1.19 eV and dE/dP is −63.8 meV per GPa.", "The least direct gap changes by −22 meV when squeezed and by +14 meV when stretched. Those make no single slope. The squeezed side alone gives a dE/d ln V of 1.11 eV and the stretched side 0.68, and neither counts as a result.", "The integral of the spin density's size, which is 0.63 μB per atom, changes by 0.00% when squeezed and by 0.00% when stretched, so d ln m/d ln V is 0.00."]}, "run_times": {"this_property": ["r²SCAN+rVV10 relaxation in a fixed cell, 9 runs (32 atoms, 60 k-points, spin-polarised): from 58 s (1 step) to 2.8 min (5 steps) on 16 vCPUs (Intel Xeon), summing to 18 min.", "r²SCAN+rVV10 single point with band energies, 3 runs (32 atoms, 60 k-points, bands at 55 k-points, spin-polarised): 91 s to 2.2 min each on 16 vCPUs (Intel Xeon), summing to 5.4 min.", "Together these used 6.4 vCPU-hours."]}}